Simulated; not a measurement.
{"formula": "Cs2V2O6·H2O", "space_group": "Pbcm", "property": "relaxed structure and formation energy", "method": {"name": "r²SCAN", "program": "dft", "known_error": "On oxides and halides in our tests, it missed measured formation enthalpies by 0.07 eV per atom and volumes by 1% on average. Its competing phases and elements may have used any of our builds. Put on one zero, their energies agreed within 0.13 meV per atom in nine of ten, but about one magnetic run in fifty ended in another state."}, "notes": ["The hull is built from a list of measured and predicted phases of these elements, in the same method. Most of those were relaxed by a learned potential and then loosely by DFT, which in a few left the potential's cell as it was.", "In our tests the cohesive energies of 22 transition metals missed by 0.4 eV per atom on average, and a compound carries its elements' errors in proportion.", "A label such as Cs1 counts that element's sites, in the structure's order.", "The formation energy is relative to bcc Cs, bcc V, O₂ molecules and H₂ molecules.", "Our list of phases has no other structure of this formula, so none was compared.", "In a chromate or an alkali metal's vanadate, the gap in r²SCAN can be too wide, as four were by 15 to 23% in our tests."], "structure": {"cell": {"a": 5.704, "b": 18.225, "c": 9.018}, "sites": [["Cs", "4d", 0.0811, 0.2009, 0.25], ["Cs", "4d", 0.0869, 0.4672, 0.25], ["V", "8e", 0.3941, 0.6619, 0.5627], ["O", "4c", 0.7087, 0.25, 0], ["O", "4d", 0.2916, 0.8493, 0.25], ["O", "4d", 0.3806, 0.0518, 0.25], ["O", "8e", 0.2815, 0.5976, 0.0443], ["O", "8e", 0.3202, 0.1589, 0.5562], ["H", "8e", 0.4781, 0.0656, 0.1654]], "relaxed_in": "r²SCAN", "before_relaxation": {"source": "a measured one from the Crystallography Open Database", "space_group": "Pbcm", "cell": {"a": 5.774, "b": 18.233, "c": 8.905}, "sites": [["Cs", "4d", 0.0909, 0.2053, 0.25], ["Cs", "4d", 0.1017, 0.4657, 0.25], ["V", "8e", 0.3772, 0.661, 0.5597], ["O", "4c", 0.722, 0.25, 0], ["O", "4d", 0.27, 0.8502, 0.25], ["O", "4d", 0.368, 0.048, 0.25], ["O", "8e", 0.263, 0.5976, 0.047], ["O", "8e", 0.341, 0.1555, 0.55], ["H", "8e", 0.44, 0.06, 0.16]]}}, "values": {"formation_energy_eV_per_atom": -2.206, "energy_above_hull_meV_per_atom": 1, "cohesive_energy_eV_per_atom": 4.92, "band_gap_eV": 3.46, "gap_is_direct": true, "least_direct_gap_eV": 3.46, "density_g_per_cm3": 3.41, "volume_Å3_per_atom": 18.03, "magnetic_order": "none", "dimensions_of_bonding": 3, "is_polar": false, "nearest_neighbours_Å": {"O–H": 0.98, "V–O": 1.63, "Cs–O": 3.05}, "neighbours": {"Cs1": "10 O at 3.17 to 3.44 Å", "Cs2": "9 O at 3.05 to 3.59 Å [1 more O at 4.15 Å]", "V": "4 O (1 at 1.63, 1 at 1.65 and 2 at 1.80 Å) [VO₄ tetrahedron, uneven bonds]", "O1": "2 V at 1.80 Å (142° apart) and 2 Cs at 3.22 Å", "O2": "2 V at 1.80 Å (140° apart) and 2 Cs at 3.05 and 3.44 Å", "O3": "2 H at 0.98 Å (103° apart) and 3 Cs (1 at 3.08, 1 at 3.21 and 1 at 3.41 Å)", "O4 and O5": "1 V at 1.63 to 1.65 Å and 3 Cs at 3.17 to 3.59 Å", "H": "1 O at 0.98 Å, facing 1 O at 1.85 Å (O–H···O 165°)"}, "shortest_distances_of_other_pairs_Å": {"V–V": 3.38, "Cs–V": 3.98}, "lowest_mixture_of_other_formulas": [{"formula": "CsVO3", "space_group": "Pbcm", "share_of_atoms": 0.769, "formation_energy_eV_per_atom": -2.556, "structure_is_from": "the Materials Project"}, {"formula": "H2O", "space_group": "Cmc2_1", "share_of_atoms": 0.231, "formation_energy_eV_per_atom": -1.045, "structure_is_from": "the Materials Project"}], "energy_above_that_mixture_meV_per_atom": 1}, "measured": ["Measured at an unlisted temperature: a = 5.774 Å, b = 18.233 Å and c = 8.905 Å (Zhurnal Strukturnoi Khimii 32, 171, 1991; COD 1534729). The relaxed volume is the same. In the measured cell, the relaxed fractional coordinates put every atom but H within 0.15 Å of its measured place, and every H within 0.25 Å. A measured place of H is often rough, above all where it was found with X-rays, which hardly see H and put it too near the atom that it is bonded to.", "Measured: volume 18.03 Å³/atom (diffraction)."], "notes_on_the_results": {"notes": ["DFT reaches this structure both by itself and after a learned potential has taken the relaxation's first steps. No distortion of lower symmetry was looked for, except any that an order of spins or orbitals brings, so the crystal may be unstable against one.", "Through its 4 O, V shares corners with 2 V (V–O–V 140 to 142°). That count leaves out Cs.", "The relaxed crystal is itself among the listed phases, one from the Materials Project, and the Materials Project or the COD lists a sample in its space group.", "No moments survive from a start with parallel spins.", "The band gap is direct, at the zone-boundary point k = (0.5, 0, 0). The conduction bands are as low at Γ, to within 0.01 eV. Here k is in the reciprocal axes of the conventional cell."]}, "run_times": {"relaxation_and_ground_state": ["The learned potential PET-OMat, first guess at the structure, which DFT may not use (52 atoms): 23 s on 4 vCPUs (AMD EPYC).", "r²SCAN single point, 3 runs (52 atoms): from 15 s (12 k-points, spin-polarised) to 20 s (40 k-points) on 16 vCPUs (AMD EPYC), summing to 52 s.", "r²SCAN relaxation, 2 runs (52 atoms, 7 steps): 22 s (12 k-points) and 22 s (8 k-points) on 16 vCPUs (AMD EPYC).", "r²SCAN single point with band energies, 2 runs (52 atoms, 12 k-points): 21 s (bands at 22 k-points) and 21 s (bands at 23 k-points) on 16 vCPUs (AMD EPYC).", "Together these used 38 vCPU-minutes."]}}